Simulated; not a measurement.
{"formula": "Y2CuAu", "space_group": "Fm-3m", "property": "relaxed structure and formation energy", "method": {"name": "r²SCAN", "program": "our DFT code", "known_error": "On alloys and other crystals with few anions or none in our tests, it missed measured formation enthalpies by 0.05 eV per atom and volumes by 1.5% on average. Its competing phases and elements may have used any of our builds. Put on one zero, their energies agreed within 0.13 meV per atom in nine of ten, but about one magnetic run in fifty ended in another state."}, "notes": ["A learned potential took the relaxation's first steps, and DFT finished it. No distortion of lower symmetry was looked for, except any that an order of spins or orbitals brings, so the crystal may be unstable against one.", "The values with spin–orbit coupling rest on a further run, with no atom moved. All the others leave it out. In our tests on six compounds, our DFT code and VASP differed by 0.01 eV per atom on average in the coupling's effect on the formation energy.", "The hull is built from a list of measured and predicted phases of these elements, in the same method. Most of those were relaxed by a learned potential and then loosely by DFT, which in a few left the potential's cell as it was.", "In our tests the cohesive energies of 22 transition metals missed by 0.4 eV per atom on average, and a compound carries its elements' errors in proportion.", "The states at the Fermi level are averaged over about 0.1 eV.", "The formation energy is relative to hcp Y (ferromagnetic in r²SCAN, unlike the real metal; the moments lower that metal by about 40 meV per Y atom), fcc Cu and fcc Au.", "The relaxed crystal is itself among the listed phases, one from the Materials Project."], "caution": "Some of these results are doubtful; see the notes after them.", "values": {"formation_energy_eV_per_atom": -0.568, "energy_above_hull_meV_per_atom": 32, "cohesive_energy_eV_per_atom": 4.46, "band_gap_eV": 0.0, "states_at_fermi_level_per_eV_per_atom": 0.52, "unenhanced_sommerfeld_coefficient_mJ_per_K2_per_mol_of_atoms": 1.23, "density_g_per_cm3": 8.27, "volume_Å3_per_atom": 22.02, "magnetic_order": "none", "formation_energy_with_spin_orbit_eV_per_atom": -0.589, "band_gap_with_spin_orbit_eV": 0.0, "states_at_fermi_level_with_spin_orbit_per_eV_per_atom": 0.47, "dimensions_of_bonding": 3, "is_polar": false, "nearest_neighbours_Å": {"Y–Au": 3.06, "Y–Cu": 3.06}, "neighbours": {"Y": "4 Au at 3.06 Å, 4 Cu at 3.06 Å and 6 Y at 3.53 Å", "Cu": "8 Y at 3.06 Å and 6 Au at 3.53 Å", "Au": "8 Y at 3.06 Å and 6 Cu at 3.53 Å"}, "lowest_mixture_of_other_formulas": [{"formula": "YAu", "space_group": "Cmcm", "share_of_atoms": 0.5, "formation_energy_eV_per_atom": -0.957, "structure_is_from": "the Materials Project"}, {"formula": "YCu", "space_group": "Pnma", "share_of_atoms": 0.5, "formation_energy_eV_per_atom": -0.242, "structure_is_from": "the Materials Project"}], "energy_above_that_mixture_meV_per_atom": 32}, "structure": {"cell": {"a": 7.062}, "sites": [["Y", "8c", 0.25, 0.25, 0.25], ["Cu", "4a", 0, 0, 0], ["Au", "4b", 0.5, 0.5, 0.5]], "relaxed_in": "r²SCAN", "before_relaxation": {"source": "a calculated one from the Alexandria database", "space_group": "Fm-3m", "cell": {"a": 7.111}, "sites": [["Y", "8c", 0.25, 0.25, 0.25], ["Cu", "4a", 0, 0, 0], ["Au", "4b", 0.5, 0.5, 0.5]]}}, "notes_on_the_results": {"notes": ["Another structure of this formula, one from Alexandria in space group P2_1/m, lies 28 meV per atom below the crystal. That structure has a formation energy of −0.596 eV per atom and 22.8 Å³ per atom, and is listed with 8 atoms in its primitive cell. On its own mesh of k-points, that structure's gap is zero in r²SCAN.", "No lower state came from starting with parallel spins."]}, "run_times": {"relaxation_and_ground_state": ["The learned potential PET-MAD, first guess at the structure, which DFT may not use (4 atoms): 16 s on 4 vCPUs (Intel Xeon).", "Our DFT code, r²SCAN single point, 4 runs (4 atoms): from 4 s (5×5×5 k-mesh, spin-polarised) to 9 s (7×7×7 k-mesh, spin-polarised, light settings) on 4 vCPUs (Intel Xeon), summing to 22 s.", "Our DFT code, r²SCAN relaxation, 2 runs (4 atoms): 5 s (432 k-points, 4 steps) and 8 s (13×13×13 k-mesh, 2 steps) on 4 vCPUs (Intel Xeon).", "Our DFT code, r²SCAN single point with band energies (4 atoms, 8×8×8 k-mesh, bands at 96 k-points): 13 s on 4 vCPUs (Intel Xeon).", "Our DFT code, r²SCAN single point with density of states (4 atoms, 12×12×12 k-mesh): 16 s on 4 vCPUs (Intel Xeon).", "Our DFT code, r²SCAN+SOC single point with density of states (4 atoms, 12×12×12 k-mesh): 9 s on 16 vCPUs (Intel Xeon).", "Together these used 7.7 vCPU-minutes."]}}